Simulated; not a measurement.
{"formula": "Y6Ge2SbTe3", "space_group": "C2/m", "property": "optical response and colour of a metal", "method": {"name": "r²SCAN+rVV10", "program": "dft", "known_error": "In our tests on 21 metals, its reflectance near 633 nm missed the measured one by 4 percentage points in the median, but by 19 to 28 in copper, TiN and AuAl₂, and in an earlier test by 38 in VN."}, "notes": ["The spectrum is that of independent particles, without local fields or spin–orbit coupling. The free electrons' damping isn't calculated, but taken as 0.1 eV. The transitions between bands are smeared by 0.1 eV, and their lifetimes, which would smooth peaks and dips, are left out.", "A reflectance is a flat surface's at normal incidence, and the colour is that of its mirror reflection in daylight. They and ε are means over polarisations. The film is free-standing and has that mean ε, and the sunlight is AM1.5G. The sphere is far smaller than the wavelength, and a value for a range is a mean over photon energy.", "The lowest plasmon is taken as the first energy at which ε₁ rises through zero with an ε₂ under 2, or under 5 if that zero is sharp. The strongest peak of energy loss can lie far higher."], "values": {"unscreened_plasma_energy_of_free_electrons_eV": 2.98, "least_unscreened_plasma_energy_over_polarisations_eV": 2.72, "polarisation_of_plasmon_and_onset": "in the direction in which the crystal conducts best", "lowest_plasmon_eV": 0.81, "interband_onset_eV": 0.92, "width_of_clear_window_above_plasmon_eV": 0.12, "reflectance_percent": {"450 nm": 34, "550 nm": 35, "633 nm": 38, "650 nm": 38}, "permittivity_at_633_nm": {"ε1": 7.7, "ε2": 11}, "interband_ε2": {"0.5 eV": 0.63, "0.75 eV": 0.28, "1 eV": 0.89, "1.25 eV": 5.3, "1.5 eV": 10, "2 eV": 11, "3 eV": 8.7, "5 eV": 10}, "colour_CIELAB": {"L*": 66, "a*": 1, "b*": 3, "C*": 3}, "sunlight_absorbed_by_an_opaque_piece_percent": 63, "daylight_through_a_10_nm_film_percent": 40, "width_of_hyperbolic_range_eV": 0.0, "absorption_of_a_small_sphere_in_water_um2_per_um3": {"400 to 700 nm": 13, "700 to 1350 nm": 3.7}, "mean_interband_ε2_from_800_to_2500_nm": 3.2}, "structure": {"cell": {"a": 18.8, "b": 4.27, "c": 8.648, "beta": 103.9}, "sites": [["Y", "4i", 0.1673, 0, 0.1089], ["Y", "4i", 0.1743, 0, 0.5671], ["Y", "4i", 0.4889, 0, 0.7497], ["Ge", "4i", 0.3324, 0, 0.6651], ["Sb", "2a", 0, 0, 0], ["Te", "2c", 0, 0, 0.5], ["Te", "4i", 0.3366, 0, 0.1664]], "relaxed_in": "r²SCAN+rVV10", "starting_structure": "a calculated one from the Alexandria database"}, "ground_state": {"method": "r²SCAN+rVV10", "program": "dft", "energy_above_hull_meV_per_atom": 0, "magnetic_order": "none"}, "notes_on_the_results": {"notes": ["The free electrons' plasma energy is 2.98 eV (3.2 along b, 3.0 at 42° from c and 2.7 at 28° from a). The plasmon is given for light polarised in the direction in which the crystal conducts best. With the transitions between bands, the lowest plasmon lies at 0.81 eV, where that polarisation's ε₁ rises through zero and ε₂, with the free electrons' part, is 2.3. With such a loss a zero counts only if its width is under a fifth of its energy, and this one's width is 0.10 eV, which depends on the assumed damping.", "Up to 8 eV, the mean ε₂ of the transitions between bands has local peaks of 11 at 1.7 eV, 9.8 at 3.6 eV and 11 at 4.8 eV. For light polarised in the direction in which the crystal conducts best, the ε₂ of the transitions between bands first reaches 1 at 0.92 eV. It stays under 1 from the plasmon up to 0.92 eV, which is a clear window of 0.12 eV.", "Between 0.5 and 5 eV, a small sphere of it in water absorbs with its most prominent peak at 0.73 eV, where its cross-section for each volume is 28 μm² per μm³ and ε is −3.0 + 2.6i for the polarisation that absorbs most. By 5 eV that cross-section has risen further, to 43. The sphere's plasmon needs ε₁ near −3.5 and a small ε₂.", "From 5.26 eV to 5.74 eV, ε₁ is negative for one polarisation and positive for another. But to count as hyperbolic it has to be larger in size than ε₂ in both, and no such range is 0.05 eV wide. Within that stretch it comes nearest at 5.38 eV, where ε is −0.76 + 10i along b and 0.62 + 8.2i at 29° from c."]}, "run_times": {"this_property": ["r²SCAN+rVV10 single point with independent-particle optics (12 atoms, 200 k-points, 100-point k-mesh for the optics, 202 bands, k·p interpolation between the k-points): 68 s on 16 vCPUs (AMD EPYC)."]}}